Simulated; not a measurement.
{"material": "amorphous Ge₀.₉In₀.₁O₁.₉₅ on InGaP₂", "family": "amorphous insulators on silicon, germanium and other cubic channels", "design": {"channel": "InGaP2", "host": "Ge", "guest": "In", "share": 0.1, "nitrogen": 0}, "what": "one cell of amorphous Ge₀.₉In₀.₁O₁.₉₅", "formula": "In4Ge35O76", "method": "Quenched from the melt with the learned potential PET-MAD, which also gave the vibrations, and relaxed with its cell in r²SCAN (our DFT code). The gap with vibrations is from one snapshot, so its difference from the gap at rest is noisy. A gap is at Γ. It passes over one filled level for every 20 anions, and up to as many empty ones that are spread over fewer than ten atoms. The optical permittivity is from r²SCAN in VASP.", "check_against_measurements": {"summary": "This method failed its check, against internal photoemission from one group on 12 channels and photoemission from seven groups on silicon. Between channels, a change in the insulator's conduction edge over the channel's valence edge was 0.68 eV off (root mean square), where 0.5 was allowed and predicting no change gives 0.70. A change of insulator was 0.69 eV off for electrons, against 0.64, and 0.87 for holes, against 0.92. Without silica, both were about twice as far off as predicting no change. Against internal photoemission, the conduction edges of insulators other than silica lay 0.5 eV too low on silicon, on average, and 0.5 eV too high on germanium. Barriers for holes were 0.7 eV too high on average, and Al₂O₃'s and HfO₂'s on silicon 0.9 to 2.3 eV too high. Nine of the alloy channels weren't compared, SiGe among them. The channel's gap, which the barrier for electrons subtracts, is unchecked, as are the density, the permittivity and the bonds.", "properties": {}}, "caveats": ["By our own rule, a cell is partly crystallised if its cations' strongest Bragg peak is over half a perfect crystal's. Glassy ones have 0.15 to 0.4 of it, and some lie between.", "The hybrid's gaps of these glasses can miss those of real films by about 2 eV either way. Silica's is 9.9 eV against a measured 8.9 (Afanas'ev and Stesmans, 2000)."], "quench_ps": 13.8, "partly_crystallised": false, "density_g_cm3": 3.6, "optical_permittivity_zz": 2.567, "gap_ev": {"r2scan": 3.172, "hse06": 4.341, "dielectric_dependent_pbe0": 6.539, "dielectric_dependent_pbe0_with_vibrations": 6.271}, "cations": {"Ge": {"anions_around": 4.086, "median_bond_angstrom": 1.752}, "In": {"anions_around": 4.5, "median_bond_angstrom": 2.045}}, "largest_force_left_ev_angstrom": 0.044, "structure_from_learned_potential": {"lattice_angstrom": [[12.513, 0.0, 0.0], [0.0, 12.513, 0.0], [0.0, 0.0, 12.513]], "sites_fractional": [["O", 0.0404, 0.92, 0.61], ["O", 0.5252, 0.0437, 0.6211], ["O", 0.6004, 0.6296, 0.6966], ["O", 0.8661, 0.7342, 0.1564], ["Ge", 0.907, 0.5695, 0.8347], ["Ge", 0.9518, 0.2009, 0.37], ["Ge", 0.5416, 0.4106, 0.4876], ["Ge", 0.9783, 0.9582, 0.3137], ["O", 0.3086, 0.4053, 0.1817], ["O", 0.9264, 0.4335, 0.8474], ["O", 0.0789, 0.8719, 0.2735], ["Ge", 0.5184, 0.024, 0.4794], ["O", 0.1769, 0.7714, 0.6555], ["O", 0.9507, 0.614, 0.7095], ["Ge", 0.4012, 0.0197, 0.6834], ["Ge", 0.8356, 0.8879, 0.7576], ["Ge", 0.2547, 0.03, 0.8749], ["O", 0.5736, 0.5437, 0.4731], ["O", 0.605, 0.4179, 0.99], ["Ge", 0.2869, 0.3129, 0.0776], ["O", 0.831, 0.8943, 0.9929], ["Ge", 0.5184, 0.3134, 0.9556], ["O", 0.1569, 0.3251, 0.0276], ["Ge", 0.6523, 0.4419, 0.1217], ["O", 0.0361, 0.2945, 0.4314], ["O", 0.9739, 0.6336, 0.9391], ["Ge", 0.4073, 0.5036, 0.1663], ["O", 0.4179, 0.9285, 0.4456], ["O", 0.5351, 0.4625, 0.1982], ["O", 0.9653, 0.3163, 0.6539], ["O", 0.9641, 0.8448, 0.7973], ["O", 0.5531, 0.6953, 0.8751], ["O", 0.713, 0.3287, 0.1668], ["Ge", 0.9081, 0.606, 0.5753], ["O", 0.7036, 0.7052, 0.3035], ["O", 0.3592, 0.8856, 0.6522], ["O", 0.7682, 0.5817, 0.8548], ["O", 0.7364, 0.7995, 0.801], ["O", 0.7832, 0.1178, 0.0113], ["Ge", 0.4833, 0.2577, 0.3587], ["Ge", 0.3044, 0.9378, 0.5301], ["Ge", 0.106, 0.2088, 0.9642], ["O", 0.3039, 0.0684, 0.5895], ["In", 0.7365, 0.2385, 0.2984], ["O", 0.9527, 0.4937, 0.5063], ["O", 0.7386, 0.5509, 0.1313], ["O", 0.6493, 0.7489, 0.0783], ["O", 0.3928, 0.6098, 0.2561], ["Ge", 0.4649, 0.6357, 0.7803], ["O", 0.0279, 0.083, 0.3507], ["Ge", 0.7318, 0.6863, 0.1694], ["Ge", 0.2479, 0.6873, 0.7427], ["O", 0.1966, 0.9152, 0.447], ["O", 0.1879, 0.6606, 0.0329], ["O", 0.1463, 0.7583, 0.8434], ["O", 0.6123, 0.3131, 0.4031], ["O", 0.3444, 0.6926, 0.865], ["O", 0.2797, 0.9753, 0.0036], ["Ge", 0.2109, 0.8951, 0.3092], ["Ge", 0.7474, 0.0003, 0.9485], ["O", 0.5549, 0.3804, 0.6225], ["In", 0.9095, 0.1261, 0.1064], ["O", 0.1544, 0.4227, 0.5711], ["Ge", 0.9363, 0.8576, 0.541], ["O", 0.0391, 0.8262, 0.0423], ["O", 0.909, 0.9635, 0.187], ["O", 0.4755, 0.2415, 0.2216], ["O", 0.6051, 0.7612, 0.5197], ["Ge", 0.32, 0.0464, 0.1179], ["O", 0.9057, 0.2256, 0.2364], ["O", 0.6142, 0.9694, 0.9697], ["O", 0.3835, 0.3417, 0.9823], ["Ge", 0.3229, 0.6717, 0.0027], ["Ge", 0.3935, 0.7446, 0.2261], ["O", 0.8992, 0.9081, 0.4151], ["O", 0.3864, 0.7737, 0.0828], ["Ge", 0.092, 0.8603, 0.7325], ["O", 0.9565, 0.7208, 0.5143], ["O", 0.3392, 0.3714, 0.6789], ["O", 0.9948, 0.2316, 0.88], ["O", 0.5029, 0.8277, 0.2463], ["Ge", 0.9109, 0.8484, 0.0941], ["Ge", 0.4672, 0.3857, 0.7317], ["In", 0.622, 0.8259, 0.372], ["Ge", 0.0804, 0.72, 0.9617], ["Ge", 0.0247, 0.3791, 0.5418], ["Ge", 0.2147, 0.4305, 0.6967], ["O", 0.7901, 0.007, 0.8132], ["O", 0.3929, 0.5578, 0.0369], ["O", 0.8222, 0.8791, 0.6188], ["O", 0.276, 0.7754, 0.2903], ["Ge", 0.0045, 0.3352, 0.7876], ["O", 0.3843, 0.0424, 0.8184], ["O", 0.1636, 0.9677, 0.7916], ["Ge", 0.6396, 0.6363, 0.5564], ["O", 0.6579, 0.1098, 0.2225], ["O", 0.2683, 0.9977, 0.2365], ["O", 0.422, 0.3684, 0.4227], ["O", 0.77, 0.5939, 0.5747], ["O", 0.4658, 0.4999, 0.8112], ["Ge", 0.6782, 0.678, 0.8138], ["O", 0.6326, 0.9809, 0.4179], ["O", 0.2161, 0.1617, 0.8919], ["O", 0.4617, 0.1396, 0.4234], ["O", 0.5176, 0.2888, 0.8176], ["In", 0.5474, 0.8734, 0.0805], ["O", 0.8271, 0.1989, 0.4292], ["O", 0.1986, 0.5568, 0.7549], ["Ge", 0.5505, 0.1454, 0.1462], ["O", 0.3755, 0.664, 0.6762], ["O", 0.4626, 0.0282, 0.1303], ["O", 0.5526, 0.1929, 0.0162], ["O", 0.143, 0.354, 0.7879], ["O", 0.0611, 0.1149, 0.0546], ["O", 0.2912, 0.1805, 0.1223]]}, "structure_after_r2scan": {"lattice_angstrom": [[12.43, -0.1, -0.287], [-0.1, 12.749, -0.51], [-0.287, -0.51, 12.303]], "sites_fractional": [["O", 0.0401, 0.9014, 0.5883], ["O", 0.5378, 0.0545, 0.6261], ["O", 0.5935, 0.6231, 0.6942], ["O", 0.8787, 0.7314, 0.152], ["Ge", 0.9049, 0.5642, 0.8294], ["Ge", 0.947, 0.1919, 0.3786], ["Ge", 0.5313, 0.4089, 0.4948], ["Ge", 0.9657, 0.9452, 0.312], ["O", 0.3124, 0.4112, 0.1951], ["O", 0.9412, 0.4399, 0.8623], ["O", 0.0718, 0.8671, 0.2702], ["Ge", 0.5307, 0.0257, 0.4806], ["O", 0.176, 0.7636, 0.6514], ["O", 0.9447, 0.5837, 0.6979], ["Ge", 0.4142, 0.0363, 0.6878], ["Ge", 0.8329, 0.8717, 0.7452], ["Ge", 0.2584, 0.0368, 0.8681], ["O", 0.5399, 0.5409, 0.4756], ["O", 0.6062, 0.3993, 0.9963], ["Ge", 0.2857, 0.3096, 0.091], ["O", 0.8244, 0.8727, 0.9737], ["Ge", 0.5092, 0.3024, 0.9574], ["O", 0.1532, 0.3206, 0.0401], ["Ge", 0.654, 0.4492, 0.1277], ["O", 0.0436, 0.2809, 0.4402], ["O", 0.971, 0.6552, 0.9237], ["Ge", 0.4077, 0.5097, 0.1759], ["O", 0.4209, 0.9377, 0.4413], ["O", 0.5378, 0.4708, 0.2033], ["O", 0.9615, 0.3244, 0.6542], ["O", 0.9699, 0.8592, 0.7861], ["O", 0.5726, 0.7103, 0.8776], ["O", 0.7364, 0.3648, 0.1901], ["Ge", 0.8901, 0.5873, 0.564], ["O", 0.7238, 0.6988, 0.3133], ["O", 0.3597, 0.9057, 0.6465], ["O", 0.7656, 0.5661, 0.8523], ["O", 0.7814, 0.7444, 0.7564], ["O", 0.7895, 0.0989, 0.9938], ["Ge", 0.4892, 0.2497, 0.3563], ["Ge", 0.3102, 0.9594, 0.5248], ["Ge", 0.1002, 0.2064, 0.9633], ["O", 0.3205, 0.0893, 0.5922], ["In", 0.7397, 0.2569, 0.2989], ["O", 0.9336, 0.4745, 0.4897], ["O", 0.7245, 0.5648, 0.1094], ["O", 0.6717, 0.7799, 0.1035], ["O", 0.3972, 0.6202, 0.2692], ["Ge", 0.4678, 0.6439, 0.7901], ["O", 0.0086, 0.0681, 0.3686], ["Ge", 0.7434, 0.6908, 0.1746], ["Ge", 0.2491, 0.6959, 0.7487], ["O", 0.196, 0.9413, 0.4413], ["O", 0.1866, 0.6694, 0.0302], ["O", 0.1569, 0.7757, 0.8457], ["O", 0.6127, 0.3202, 0.4092], ["O", 0.3557, 0.7002, 0.8795], ["O", 0.2774, 0.9794, 0.9939], ["Ge", 0.2055, 0.9014, 0.3032], ["Ge", 0.7354, 0.9779, 0.9471], ["O", 0.554, 0.3869, 0.6314], ["In", 0.9082, 0.1139, 0.1072], ["O", 0.1411, 0.4423, 0.5773], ["Ge", 0.9263, 0.8381, 0.5268], ["O", 0.0392, 0.8372, 0.0386], ["O", 0.9002, 0.957, 0.18], ["O", 0.4879, 0.2424, 0.2151], ["O", 0.605, 0.7561, 0.5222], ["Ge", 0.3145, 0.0493, 0.1186], ["O", 0.9075, 0.2157, 0.2419], ["O", 0.6061, 0.9653, 0.9913], ["O", 0.3801, 0.3354, 0.9963], ["Ge", 0.3237, 0.6707, 0.0108], ["Ge", 0.3992, 0.7517, 0.245], ["O", 0.8857, 0.8791, 0.3974], ["O", 0.391, 0.7735, 0.0988], ["Ge", 0.0943, 0.8621, 0.7175], ["O", 0.9362, 0.7008, 0.5103], ["O", 0.3366, 0.3926, 0.6726], ["O", 0.9974, 0.2347, 0.868], ["O", 0.5161, 0.8277, 0.266], ["Ge", 0.9068, 0.8397, 0.082], ["Ge", 0.4643, 0.3966, 0.7376], ["In", 0.651, 0.8233, 0.3869], ["Ge", 0.0859, 0.7328, 0.9547], ["Ge", 0.0175, 0.3794, 0.5419], ["Ge", 0.2116, 0.4438, 0.7027], ["O", 0.747, 0.9635, 0.8037], ["O", 0.3843, 0.5564, 0.0455], ["O", 0.8174, 0.8786, 0.6036], ["O", 0.2762, 0.786, 0.2941], ["Ge", 0.0108, 0.3417, 0.7902], ["O", 0.3912, 0.0574, 0.8253], ["O", 0.1689, 0.9747, 0.7711], ["Ge", 0.6259, 0.6315, 0.553], ["O", 0.6708, 0.1221, 0.2071], ["O", 0.2556, 0.9976, 0.2272], ["O", 0.4145, 0.3477, 0.4268], ["O", 0.7508, 0.5716, 0.5554], ["O", 0.4715, 0.5127, 0.8233], ["Ge", 0.6867, 0.6669, 0.8086], ["O", 0.6486, 0.9785, 0.4305], ["O", 0.215, 0.1638, 0.8957], ["O", 0.4839, 0.1295, 0.4066], ["O", 0.4972, 0.2919, 0.8145], ["In", 0.5434, 0.8721, 0.0993], ["O", 0.8232, 0.2107, 0.4342], ["O", 0.2026, 0.5691, 0.7704], ["Ge", 0.5525, 0.1393, 0.1346], ["O", 0.3766, 0.6749, 0.6851], ["O", 0.4578, 0.0283, 0.1372], ["O", 0.543, 0.1806, 0.0033], ["O", 0.1501, 0.3646, 0.7914], ["O", 0.0547, 0.1124, 0.0435], ["O", 0.2891, 0.1821, 0.1366]]}, "run_times": ["r²SCAN and HSE06 on the channel's crystal in our DFT code (8 atoms): 85 s on 16 vCPUs (Intel Xeon).", "melt, quench and vibrations of the glass with PET-MAD, 6 runs (115 atoms): 875 to 4,370 s each on 4 vCPUs (AMD EPYC, Intel Xeon).", "r²SCAN relaxation of the glass in our DFT code, 6 runs (115 atoms): 143 to 921 s each on 16 vCPUs (AMD EPYC, Intel Xeon).", "levels of the glass in our DFT code, once with HSE06 and twice with dielectric-dependent PBE0, 6 runs (115 atoms): 534 to 955 s each on 16 vCPUs (AMD EPYC, Intel Xeon).", "melt and quench of the insulator on the channel with PET-MAD, 10 runs (233 atoms): 832 to 1,341 s each on 16 vCPUs (AMD EPYC, Intel Xeon).", "r²SCAN relaxation of the stack in our DFT code, 10 runs (233 atoms): 201 to 411 s each on 16 vCPUs (AMD EPYC, Intel Xeon)."]}